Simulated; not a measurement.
{"formula": "Fe2TiO5", "space_group": "Cmcm", "property": "orbital make-up of the electronic states", "method": {"name": "r²SCAN+U (U = 2.5 eV on Fe and 1.4 eV on Ti), with Löwdin's projections of the states", "program": "our DFT code", "known_error": "In our tests on eleven compounds of Cr to Ni, VASP's U, which acts on other orbitals than our DFT code's, gave the d states 1 to 9 points more of the valence edge, in one made the lowest empty state another band's, and moved the d states' centre up by up to 0.4 eV and the anion's p down by up to 0.6 in the five where those were compared, while another choice of orbitals often changes a share by 10 to 60% of itself."}, "notes": ["Our DFT code projects the states on free atoms' orbitals, made orthogonal by Löwdin's method, and our own script averages over energy, so counts and shares are approximate.", "A shell's centre is the mean energy of the middle 80% of its filled states, over all its element's atoms, and its marks are the means around their 10% and 90% points. Its count includes its share of the bonds, so a formally empty shell has one too.", "What a shell has below the lowest energy that is counted, as in the 2s bands of N, O and F, is left out, so its count can be short.", "Energies are from the valence-band top, and states are counted down to −12 eV. A shell may have gaps between its marks, so its centre is a mean and needn't be a level. Weight in a distant band can pull a mark far out, and the centre too.", "The U lowers the filled states of the shell that it acts on and raises the empty ones, so these figures depend on its size.", "The shares of the highest filled and the lowest empty state are means over any states that are degenerate with them. Those within 0.3 eV can differ, since a flatter band nearby can outweigh that state.", "The rest of the states lies in shells that aren't named, such as most elements' outer s, or in no orbital, as between the atoms. Most metals' empty p shells aren't projected on, so their neighbours' counts and shares take in part of that weight.", "The remaining notes are on the crystal's structure and ground state.", "A real form can lie above another if it is made at high pressure or temperature. DFT can also misrank two forms, as r²SCAN puts rutile above anatase, and hcp Co above bcc.", "In our tests on oxides, the gap in r²SCAN with a U missed measured ones by 0.5 eV on average, and was about as often too wide as too narrow.", "r²SCAN+U can choose the wrong magnetic order, or give one to a crystal that really has none."], "structure": {"cell": {"a": 3.734, "b": 9.875, "c": 9.945}, "sites": [["Fe", "8f", 0, 0.14, 0.0623], ["Ti", "4c", 0, 0.8191, 0.25], ["O", "4c", 0, 0.2527, 0.25], ["O", "8f", 0, 0.0474, 0.6188], ["O", "8f", 0, 0.3064, 0.5783]], "relaxed_in": "r²SCAN+U (U = 2.5 eV on Fe and 1.4 eV on Ti)", "starting_structure": "a calculated one from the Materials Project"}, "values": {"filled_shells": {"Fe 3d": {"electrons_per_atom": 5.6, "centre_eV": -5.59, "lower_mark_eV": -6.8, "upper_mark_eV": -1.7}, "Ti 3d": {"electrons_per_atom": 1.9, "centre_eV": -3.53, "lower_mark_eV": -5.6, "upper_mark_eV": -1.4}, "O 2p": {"electrons_per_atom": 5.1, "centre_eV": -2.86, "lower_mark_eV": -5.6, "upper_mark_eV": -0.9}}, "shares_within_0.3_eV_of_the_valence_band_top_percent": {"O 2p": 75, "Fe 3d": 20, "Ti 3d": 2, "the rest": 3}, "shares_within_0.3_eV_of_the_conduction_band_bottom_percent": {"Fe 3d": 79, "Ti 3d": 14, "O 2p": 6, "the rest": 2}, "shares_of_the_highest_filled_state_percent": {"O 2p": 81, "Fe 3d": 16, "the rest": 2}, "shares_of_the_lowest_empty_state_percent": {"Fe 3d": 70, "Ti 3d": 26, "O 2p": 2, "the rest": 2}}, "ground_state": {"method": "r²SCAN+U", "program": "our DFT code", "energy_above_hull_meV_per_atom": 28, "magnetic_order": "antiferromagnetic"}, "notes_on_the_results": {"notes": ["The remaining notes are on the crystal's structure and ground state.", "Another structure of this formula, one from the Materials Project in space group Cmc2_1, lies 9 meV per atom below the crystal."]}, "run_times": {"this_property": ["Our DFT code, r²SCAN+U single point with density of states (32 atoms, 60 k-points, 528-point k-mesh for the density of states, spin-polarised): 4.2 min on 16 vCPUs (AMD EPYC)."]}}